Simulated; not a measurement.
{"formula": "Ca2MgRuO6", "space_group": "P2_1/c", "property": "phonon spectrum", "method": {"name": "harmonic phonons by finite displacements in r²SCAN", "program": "The DFT code for the forces and phonopy 4.13 for the interpolation, with our own scripts for the force constants and sums", "known_error": "In our tests on crystals that r²SCAN makes magnetic metals, the highest optical frequency at Γ, without any longitudinal shift, was typically 4% from the measured one and at worst 19% (12 crystals), but it gave a stable ferromagnet (hcp Co) a large imaginary mode in two programs."}, "notes": ["The force constants are from frozen waves at 8 distinct wavevectors, on a superlattice that is at least 10 Å across.", "The electrons are smeared by 0.15 eV, which weakens any anomaly that comes from the Fermi surface.", "The sums over the modes are given whether or not the crystal survives to each temperature, and leave out anharmonicity, thermal expansion, the electrons' part and the spins' part.", "The k-points can move a metal's low modes far: in our tests a denser mesh raised one by half in one metal, and made a large imaginary one real in another.", "The spectrum is that of this magnetic state, and weak moments that the real metal lacks could hide an instability.", "An instability that the Fermi surface causes between the calculated wavevectors could be missed, as could a weak one to a uniform strain.", "The Debye temperature is that of a Debye spectrum with the same mean frequency, and can lie far from the usual one, which rests on the sound waves.", "The dispersion's lines are in the reciprocal axes of the conventional cell, and run from Γ up to the wave that doubles the primitive cell. A point with * is interpolated, which is least sure for the lowest branches, and can make a real mode imaginary.", "Wavevectors q are in the reciprocal axes of the conventional cell.", "The remaining notes are on the crystal's structure and ground state.", "Without a U, r²SCAN can turn an insulating oxide or halide with moments into a metal.", "r²SCAN can give a metal moments that are too large, or that the real one lacks, and can choose the wrong order."], "caution": "Some of these results are doubtful; see the notes after them.", "structure": {"cell": {"a": 5.368, "b": 5.527, "c": 9.341, "beta": 125.1}, "sites": [["Ca", "4e", 0.2609, 0.0545, 0.7483], ["Mg", "2a", 0, 0, 0], ["Ru", "2d", 0.5, 0, 0.5], ["O", "4e", 0.1716, 0.0244, 0.2586], ["O", "4e", 0.2563, 0.6962, 0.0446], ["O", "4e", 0.3559, 0.2148, 0.0472]], "relaxed_in": "r²SCAN", "starting_structure": "a calculated one from the Alexandria database"}, "values": {"has_imaginary_modes": false, "highest_frequency_cm-1": 745, "optical_frequencies_at_gamma_cm-1": [108, 130, 154, 155, 164, 167, 175, 178, 181, 191, 194, 196, 201, 208, 216, 234, 236, 247, 258, 277, 283, 298, 299, 302, 311, 313, 330, 331, 336, 340, 353, 366, 381, 388, 390, 392, 406, 416, 439, 443, 445, 447, 449, 467, 479, 491, 530, 534, 551, 592, 595, 606, 612, 620, 650, 684, 745], "frequencies_at_zone_boundary_cm-1": {"q = (0, 0, 1/2)": [81, 81, 92, 92, 140, 140, 152, 152, 167, 167, 181, 181, 194, 194, 202, 202, 211, 211, 241, 241, 243, 243, 274, 274, 293, 293, 311, 311, 322, 322, 337, 337, 358, 358, 374, 374, 388, 388, 400, 400, 430, 430, 441, 441, 446, 446, 458, 458, 517, 517, 561, 561, 591, 591, 601, 601, 619, 619, 733, 733], "q = (1/2, 1/2, 1/2)": [96, 96, 115, 115, 135, 135, 157, 157, 157, 157, 168, 168, 176, 176, 184, 184, 208, 208, 232, 232, 265, 265, 282, 282, 290, 290, 300, 300, 317, 317, 337, 337, 363, 363, 380, 380, 390, 390, 405, 405, 436, 436, 447, 447, 468, 468, 475, 475, 514, 514, 538, 538, 604, 604, 622, 622, 639, 639, 690, 690], "q = (1/2, 0, 0)": [96, 109, 113, 113, 121, 136, 138, 147, 150, 155, 165, 193, 204, 206, 206, 212, 219, 219, 226, 232, 244, 251, 268, 279, 283, 297, 311, 313, 324, 342, 345, 348, 350, 361, 364, 384, 386, 392, 402, 405, 410, 415, 421, 430, 437, 438, 461, 476, 542, 557, 558, 568, 569, 572, 578, 585, 648, 652, 729, 729], "q = (0, 1/2, 0)": [100, 100, 120, 120, 128, 128, 148, 148, 161, 161, 173, 173, 178, 178, 212, 212, 219, 219, 235, 235, 263, 263, 276, 276, 293, 293, 314, 314, 322, 322, 344, 344, 356, 356, 365, 365, 386, 386, 406, 406, 421, 421, 433, 433, 447, 447, 472, 472, 537, 537, 553, 553, 569, 569, 612, 612, 630, 630, 724, 724], "q = (0, 1/2, 1/2)": [101, 101, 117, 117, 118, 118, 146, 146, 152, 152, 175, 175, 210, 210, 219, 219, 219, 219, 235, 235, 253, 253, 272, 272, 289, 289, 325, 325, 335, 335, 336, 336, 359, 359, 361, 361, 389, 389, 402, 402, 418, 418, 431, 431, 441, 441, 464, 464, 555, 555, 557, 557, 563, 563, 578, 578, 648, 648, 732, 732], "q = (1/2, 0, 1/2)": [104, 104, 112, 112, 131, 131, 138, 138, 156, 156, 173, 173, 204, 204, 206, 206, 219, 219, 225, 225, 238, 238, 276, 276, 304, 304, 316, 316, 328, 328, 333, 333, 352, 352, 376, 376, 391, 391, 405, 405, 411, 411, 432, 432, 454, 454, 474, 474, 545, 545, 549, 549, 571, 571, 614, 614, 635, 635, 724, 724], "q = (1/2, 1/2, 0)": [113, 113, 120, 120, 129, 129, 139, 139, 146, 146, 160, 160, 198, 198, 203, 203, 214, 214, 226, 226, 257, 257, 279, 279, 292, 292, 313, 313, 321, 321, 336, 336, 372, 372, 381, 381, 386, 386, 409, 409, 417, 417, 430, 430, 469, 469, 476, 476, 528, 528, 545, 545, 614, 614, 617, 617, 627, 627, 698, 698]}, "dispersion_cm-1": {"(ζ, 0, 0)": {"ζ = 0": [0, 0, 0, 108, 130, 154, 155, 164, 167, 175, 178, 181, 191, 194, 196, 201, 208, 216, 234, 236, 247, 258, 277, 283, 298, 299, 302, 311, 313, 330, 331, 336, 340, 353, 366, 381, 388, 390, 392, 406, 416, 439, 443, 445, 447, 449, 467, 479, 491, 530, 534, 551, 592, 595, 606, 613, 620, 650, 684, 745], "ζ = 1/4*": [74, 76, 108, 125, 133, 134, 141, 149, 152, 156, 176, 188, 191, 203, 203, 210, 210, 216, 227, 236, 236, 240, 284, 291, 291, 295, 308, 317, 321, 334, 339, 347, 352, 355, 362, 375, 388, 389, 395, 400, 415, 427, 429, 435, 444, 454, 465, 476, 523, 536, 547, 561, 585, 586, 603, 604, 626, 639, 714, 740], "ζ = 1/2": [96, 109, 113, 113, 121, 136, 138, 147, 150, 155, 165, 193, 204, 206, 206, 212, 219, 219, 226, 232, 244, 251, 268, 279, 283, 297, 311, 313, 324, 342, 345, 348, 350, 361, 364, 384, 386, 392, 402, 405, 410, 415, 421, 430, 437, 438, 461, 476, 542, 557, 558, 568, 569, 572, 578, 585, 648, 652, 729, 729]}, "(0, ζ, 0)": {"ζ = 0": [0, 0, 0, 108, 130, 154, 155, 164, 167, 175, 178, 181, 191, 194, 196, 201, 208, 216, 234, 236, 247, 258, 277, 283, 298, 299, 302, 311, 313, 330, 331, 336, 340, 353, 366, 381, 388, 390, 392, 406, 416, 439, 443, 445, 447, 449, 467, 479, 491, 530, 534, 551, 592, 595, 606, 613, 620, 650, 684, 745], "ζ = 1/4*": [55, 68, 101, 115, 124, 148, 150, 153, 163, 169, 170, 176, 181, 196, 200, 211, 213, 220, 224, 242, 245, 262, 279, 284, 289, 297, 305, 320, 325, 327, 334, 336, 353, 359, 360, 374, 384, 393, 401, 410, 414, 427, 430, 435, 448, 457, 469, 477, 512, 534, 539, 544, 588, 597, 604, 608, 624, 642, 697, 741], "ζ = 1/2": [100, 100, 120, 120, 128, 128, 148, 148, 161, 161, 173, 173, 178, 178, 212, 212, 219, 219, 235, 235, 263, 263, 276, 276, 293, 293, 314, 314, 322, 322, 344, 344, 356, 356, 365, 365, 386, 386, 406, 406, 421, 421, 433, 433, 447, 447, 472, 472, 537, 537, 553, 553, 569, 569, 612, 612, 630, 630, 724, 724]}, "(0, 0, ζ)": {"ζ = 0": [0, 0, 0, 108, 130, 154, 155, 164, 167, 175, 178, 181, 191, 194, 196, 201, 208, 216, 234, 236, 247, 258, 277, 283, 298, 299, 302, 311, 313, 330, 331, 336, 340, 353, 366, 381, 388, 390, 392, 406, 416, 439, 443, 445, 447, 449, 467, 479, 491, 530, 534, 551, 592, 595, 606, 613, 620, 650, 684, 745], "ζ = 1/4*": [44, 50, 80, 103, 121, 150, 153, 162, 165, 176, 181, 184, 190, 194, 201, 204, 208, 214, 236, 237, 246, 251, 273, 284, 289, 299, 301, 315, 315, 333, 336, 338, 349, 353, 366, 380, 388, 393, 397, 399, 412, 440, 443, 444, 447, 449, 461, 469, 499, 528, 542, 560, 592, 593, 606, 608, 619, 626, 710, 743], "ζ = 1/2": [81, 81, 92, 92, 140, 140, 152, 152, 167, 167, 181, 181, 194, 194, 202, 202, 211, 211, 241, 241, 243, 243, 274, 274, 293, 293, 311, 311, 322, 322, 337, 337, 358, 358, 374, 374, 388, 388, 400, 400, 430, 430, 441, 441, 446, 446, 458, 458, 517, 517, 561, 561, 591, 591, 601, 601, 619, 619, 733, 733]}}, "density_of_states": {"bin_width_cm-1": 40, "percent_of_modes": [0, 1, 5, 10, 8, 10, 5, 8, 8, 9, 9, 7, 0, 6, 4, 6, 1, 2, 2]}, "mean_frequency_cm-1": 346, "mean_frequency_by_element_cm-1": {"Ca": 197, "Mg": 330, "Ru": 273, "O": 411}, "debye_temperature_of_the_mean_frequency_K": 664, "widest_gap_cm-1": 32, "branch_groups": [{"branches": 48, "range_cm-1": [0, 480], "kinetic_energy_percent": {"O": 52, "Ca": 25, "Mg": 12, "Ru": 11}}, {"branches": 10, "range_cm-1": [491, 652], "kinetic_energy_percent": {"O": 94}}, {"branches": 2, "range_cm-1": [684, 745], "kinetic_energy_percent": {"O": 92}}], "zero_point_energy_meV_per_atom": 64.4, "vibrational_free_energy_meV_per_atom": {"50 K": 64, "100 K": 63, "200 K": 55, "298 K": 40, "600 K": -44, "1000 K": -211}, "vibrational_entropy_J_per_K_mol_atoms": {"50 K": 0.7, "100 K": 3.8, "200 K": 11.6, "298 K": 18.6, "600 K": 33.8, "1000 K": 46.0}, "isochoric_heat_capacity_J_per_K_mol_atoms": {"50 K": 2.1, "100 K": 7.3, "200 K": 15.4, "298 K": 19.5, "600 K": 23.3, "1000 K": 24.3}, "isochoric_specific_heat_at_298_K_J_per_g_K": 0.645, "mean_on_site_force_constant_N_per_m": {"Ca": 107, "Mg": 165, "Ru": 617, "O": 183}, "rms_displacement_along_one_axis_at_298_K_Å": {"Ca": 0.086, "Mg": 0.069, "Ru": 0.056, "O": 0.082}, "rms_displacement_along_one_axis_at_0_K_Å": {"Ca": 0.05, "Mg": 0.048, "Ru": 0.03, "O": 0.057}, "rms_displacement_by_axis_at_298_K_Å": {"Ca": {"a": 0.087, "b": 0.083, "c": 0.087}, "Mg": {"a": 0.071, "b": 0.07, "c": 0.069}, "Ru": {"a": 0.057, "b": 0.057, "c": 0.055}, "O": {"a": 0.082, "b": 0.081, "c": 0.082}}}, "ground_state": {"method": "r²SCAN", "program": "dft", "energy_above_hull_meV_per_atom": 0, "magnetic_order": "ferromagnetic"}, "notes_on_the_results": {"notes": ["The zone's boundary is listed only where a wave doubles the cell. The softest mode there has 36% of its kinetic energy on Ru, 30% on O and 27% on Ca, and moves the atoms mostly along a.", "It's calculated as a metal, without LO–TO splitting, so if the real crystal has a gap, the top of each band of modes may be too low.", "The forces are those of its calculated ferromagnetic order at 0 K.", "The remaining notes are on the crystal's structure and ground state.", "The ground state leaves out spin–orbit coupling, which is strong on Ru, and can change or remove the moments, and with them the order and any gap."]}, "run_times": {"this_property": ["r²SCAN single point, 145 runs (spin-polarised): from 21 s (20 atoms, 192 k-points) to 2.8 min (40 atoms, 96 k-points) on 16 vCPUs, summing to 3.5 h.", "phonopy, phonon spectrum and thermal properties from given force constants (20 atoms): 2 s on 4 vCPUs (AMD EPYC).", "phonopy, phonon density of states from given force constants (20 atoms): 2 s on 4 vCPUs (AMD EPYC).", "phonopy, phonon dispersion from given force constants (20 atoms): 1 s on 4 vCPUs (AMD EPYC).", "Together these used 56 vCPU-hours."]}}